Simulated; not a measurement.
{"formula": "Au3Sb", "space_group": "Pmmn", "property": "orbital make-up of the electronic states", "method": {"name": "r²SCAN, with Löwdin's projections of the states", "program": "our DFT code", "known_error": "In our tests on 61 crystals, our DFT code and VASP agreed within 0.05 eV on a centre and 1 point on a share nine times in ten, but another choice of orbitals often changes a share by 10 to 60% of itself, and typically moves a centre by 0.1 eV, or by 0.3 for an early metal's d and 0.7 for a metal's p."}, "notes": ["Our DFT code projects the states on free atoms' orbitals, made orthogonal by Löwdin's method, and our own script averages over energy, so counts and shares are approximate.", "A shell's centre is the mean energy of the middle 80% of its filled states, over all its element's atoms, and its marks are the means around their 10% and 90% points. Its count includes its share of the bonds, so a formally empty shell has one too.", "Energies are from the Fermi level, and states are counted down to −12 eV, or −17 for Sb 5s and Sb 5p. A shell may have gaps between its marks, so its centre is a mean and needn't be a level. Weight in a distant band can pull a mark far out, and the centre too.", "Densities of states are of both spins, and are converged to about 5%, except beside narrow peaks and in dips. Those at the Fermi level are averaged over about 0.1 eV, so beside a steep edge they take in its tail.", "The rest of the states lies in shells that aren't named, such as most elements' outer s, or in no orbital, as between the atoms. Most metals' empty p shells aren't projected on, so their neighbours' counts and shares take in part of that weight.", "These states are calculated without spin–orbit coupling, which would split Au 5d and Sb 5p."], "caution": "The crystal's structure or ground state is in some doubt; see the notes after the results.", "structure": {"origin_choice": 2, "cell": {"a": 3.82, "b": 5.659, "c": 7.6}, "sites": [["Au", "2a", 0.25, 0.25, 0.1548], ["Au", "4e", 0.25, 0.0018, 0.6317], ["Sb", "2b", 0.25, 0.75, 0.1244]], "relaxed_in": "r²SCAN", "starting_structure": "a calculated one from the Alexandria database"}, "values": {"filled_shells": {"Au 5d": {"electrons_per_atom": 9.7, "centre_eV": -4.39, "lower_mark_eV": -6.0, "upper_mark_eV": -2.6}, "Sb 5s": {"electrons_per_atom": 1.9, "centre_eV": -9.3, "lower_mark_eV": -11.4, "upper_mark_eV": -2.3}, "Sb 5p": {"electrons_per_atom": 3.3, "centre_eV": -3.89, "lower_mark_eV": -6.9, "upper_mark_eV": -0.6}}, "states_at_the_fermi_level_per_eV_per_atom": 0.38, "mean_states_per_eV_per_atom_in_ranges_from_the_fermi_level": {"−1.5 to 0 eV": 0.4, "−0.3 to 0 eV": 0.39, "0 to 0.3 eV": 0.35, "0 to 1.5 eV": 0.33}, "shares_at_the_fermi_level_percent": {"Sb 5p": 40, "Au 5d": 20, "Sb 5s": 3, "the rest": 37}, "states_at_the_fermi_level_per_eV_per_atom_of_its_element": {"Au 5d": 0.1, "Sb 5s": 0.046, "Sb 5p": 0.61}}, "ground_state": {"method": "r²SCAN", "program": "our DFT code", "energy_above_hull_meV_per_atom": 88, "magnetic_order": "none"}, "notes_on_the_results": {"notes": ["Within 1.5 eV of the Fermi level the density of states, per eV and atom and averaged over about 0.1 eV, is highest (0.46) at the lower end of that range. Within 1.5 eV of the Fermi level it is lowest (0.29) at +0.40 eV.", "The remaining notes are on the crystal's structure and ground state.", "The crystal's relaxation moved far from the starting structure.", "Another structure of this formula, one from Alexandria in space group Pnma, lies 18 meV per atom below the crystal."]}, "run_times": {"this_property": ["Our DFT code, r²SCAN single point with density of states (8 atoms, 315 k-points, 1,836-point k-mesh for the density of states): 14 s on 16 vCPUs (AMD EPYC)."]}}